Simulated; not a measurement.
{"formula": "La4AsTe2Se", "space_group": "P2/m", "property": "electric field gradients and quadrupole couplings", "method": {"name": "r²SCAN+rVV10", "program": "dft", "known_error": "In our tests on 74 crystals, 83 quadrupole couplings of various elements lay typically 10% from the measured ones, and within 25% four times in five, though small ones can be far off."}, "notes": ["The gradients are for atoms at rest. Vzz is the tensor's principal value of largest size. A coupling is the size of eQVzz/h, for the isotope's tabulated quadrupole moment Q (Stone, IAEA, INDC(NDS)-0833, 2021). A site's number counts its element's sites in the structure's order.", "Spin–orbit coupling is left out, which can move the gradients at and beside Te. In our tests it moved some heavy elements' by next to nothing, and Bi's in Bi₂Se₃ by over half."], "caution": "Some of these results are doubtful; see the notes after them.", "structure": {"cell": {"a": 7.647, "b": 4.412, "c": 7.826, "beta": 108.92}, "sites": [["La", "2m", 0.2549, 0, 0.7769], ["La", "2n", 0.2367, 0.5, 0.2219], ["As", "1a", 0, 0, 0], ["Te", "1f", 0, 0.5, 0.5], ["Te", "1g", 0.5, 0, 0.5], ["Se", "1e", 0.5, 0.5, 0]], "relaxed_in": "r²SCAN+rVV10", "starting_structure": "a calculated one from the Alexandria database"}, "values": {"sites": {"La1": {"Vzz_1e21_V_per_m2": -3.37, "asymmetry": 0.04, "isotope": "139La", "quadrupole_coupling_size_MHz": 16.8, "highest_NQR_line_MHz": 3.6}, "La2": {"Vzz_1e21_V_per_m2": 3.2, "asymmetry": 0.14, "isotope": "139La", "quadrupole_coupling_size_MHz": 16.0, "highest_NQR_line_MHz": 3.41}, "As": {"Vzz_1e21_V_per_m2": -0.65, "asymmetry": 0.72, "Vzz_axis": "along b", "isotope": "75As", "quadrupole_coupling_size_MHz": 4.88, "highest_NQR_line_MHz": 2.65}, "Te1": {"Vzz_1e21_V_per_m2": 1.64, "asymmetry": 0.41}, "Te2": {"Vzz_1e21_V_per_m2": 1.81, "asymmetry": 0.25}, "Se": {"Vzz_1e21_V_per_m2": -0.68, "asymmetry": 0.09}}}, "ground_state": {"method": "r²SCAN+rVV10", "program": "dft", "energy_above_hull_meV_per_atom": 0, "magnetic_order": "none"}, "notes_on_the_results": {"notes": ["At As, a coarser mesh of k-points changes the gradient by 6%.", "By Löwdin's projections, As's p orbital along the axis of Vzz holds 1.30 electrons, and the two across it 1.30 each on average. These counts move charge from anions to cations, so they compare only between sites with like neighbours, and to about 0.03 electron. In our tests an imbalance of under 0.2 electron followed the gradient poorly.", "At La1, La2, Te1, Te2 and Se, a coarser mesh of k-points may change the gradient by up to a quarter, or by 0.04 × 10²¹ V/m² where it is small."]}, "run_times": {"this_property": ["r²SCAN+rVV10 single point with electric field gradients, 2 runs (8 atoms): 23 s (770 k-points) and 53 s (1,620 k-points) on 16 vCPUs.", "r²SCAN+rVV10 single point (8 atoms, 378 k-points): 24 s on 16 vCPUs (AMD EPYC).", "Together these used 27 vCPU-minutes."]}}